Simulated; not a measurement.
{"formula": "Ac2AgO4", "space_group": "I4/mmm", "property": "electric field gradients and quadrupole couplings", "method": {"name": "r²SCAN", "program": "dft", "known_error": "In our tests on 74 crystals, 83 quadrupole couplings of various elements lay typically 10% from the measured ones, and within 25% four times in five, though small ones can be far off."}, "notes": ["The gradients are for atoms at rest. Vzz is the tensor's principal value of largest size. A coupling is the size of eQVzz/h, for the isotope's tabulated quadrupole moment Q (Stone, IAEA, INDC(NDS)-0833, 2021). A site's number counts its element's sites in the structure's order.", "We haven't compared a gradient at Ac with measurement, so the known error doesn't cover it.", "The values leave out spin–orbit coupling."], "caution": "Some of these results are doubtful; see the notes after them.", "values": {"sites": {"Ag": {"Vzz_1e21_V_per_m2": 10.8, "asymmetry": 0.0}, "Ac": {"Vzz_1e21_V_per_m2": 4.78, "asymmetry": 0.0}, "O1": {"Vzz_1e21_V_per_m2": 15.7, "asymmetry": 0.08, "Vzz_axis": "at right angles to c (towards a neighbouring Ag)", "isotope": "17O", "quadrupole_coupling_size_MHz": 9.74, "highest_NQR_line_MHz": 2.92}, "O2": {"Vzz_1e21_V_per_m2": 0.57, "asymmetry": 0.0, "Vzz_axis": "along c", "isotope": "17O", "quadrupole_coupling_size_MHz": 0.35, "highest_NQR_line_MHz": 0.105}}}, "structure": {"cell": {"a": 4.24, "c": 12.938}, "sites": [["Ag", "2a", 0, 0, 0], ["Ac", "4e", 0, 0, 0.3506], ["O", "4c", 0, 0.5, 0], ["O", "4d", 0, 0.5, 0.25]], "relaxed_in": "r²SCAN", "starting_structure": "a calculated one from the Alexandria database"}, "ground_state": {"method": "r²SCAN", "program": "dft", "energy_above_hull_meV_per_atom": 0, "magnetic_order": "none"}, "notes_on_the_results": {"notes": ["By Löwdin's projections, O1's p orbital along the axis of Vzz holds 1.42 electrons, and the two across it 1.75 each on average; O2's p orbital along the axis of Vzz holds 1.61 electrons, and the two across it 1.61 each on average. These counts move charge from anions to cations, so they compare only between sites with like neighbours, and to about 0.03 electron. In our tests such counts followed large changes of a gradient, but not always those of about 10%.", "At Ag and Ac, a coarser mesh of k-points may change the gradient by up to a quarter, or by 0.04 × 10²¹ V/m² where it is small.", "The remaining notes are on the crystal's structure and ground state.", "By the formula's charges, there are holes on its Ag or its anions, which r²SCAN may spread too far. So the real crystal may have moments or a gap, as most other salts with such holes do in our calculations."]}, "run_times": {"this_property": ["r²SCAN single point with electric field gradients (7 atoms, 4,000 k-points): 19 s on 16 vCPUs (Intel Xeon).", "r²SCAN single point with electric field gradients (7 atoms, 1,728 k-points): 26 s on 4 vCPUs (Intel Xeon).", "r²SCAN single point (7 atoms, 800 k-points): 24 s on 4 vCPUs (Intel Xeon).", "Together these used 8.4 vCPU-minutes."]}}